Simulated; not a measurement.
{"formula": "Sr2Si", "space_group": "Pnma", "property": "vacancy", "of": {"defect": "Sr vacancy", "site": ["Sr", "4c", 0.1506, 0.25, 0.5785], "charge": 0}, "method": {"name": "r²SCAN supercell, relaxed in a fixed cell", "program": "dft", "known_error": "In 25 pure metals the vacancy's energy was 0.3 eV from the measured one on average and up to 1.1 eV off, and five vacancies other than O's in compounds with a gap were 0.2 to 1.1 eV too low; no alloy or metallic compound was checked, and of magnetic compounds only two oxides, whose O vacancies were 0.3 and 0.9 eV too high."}, "notes": ["It is in a supercell of 72 atoms that repeats every 12.6 Å.", "In the compound the chemical potential of Sr is at most its element's, and wherever it is lower, the vacancy costs less by as much.", "This functional tends to spread holes that may really be localised, with a distortion and a deep level, and no starting structure was made to localise a single one.", "Only the neutral defect was calculated, though in a crystal with a gap a charged one may cost less.", "An element's sites are numbered in the order in which the structure lists them."], "caution": "Some of these results are doubtful; see the notes after them.", "values": {"formation_energy_with_its_atom_put_in_its_element_eV": 2.34, "the_same_with_no_atom_moved_eV": 3.13, "element_as": "fcc Sr (space group Fm-3m, ferromagnetic in r²SCAN, unlike the real metal; the moments lower that metal by about 8 meV per Sr atom)", "change_of_net_moment_muB": null}, "structure": {"cell": {"a": 8.132, "b": 5.142, "c": 9.58}, "sites": [["Sr", "4c", 0.0187, 0.25, 0.1739], ["Sr", "4c", 0.1506, 0.25, 0.5785], ["Si", "4c", 0.2532, 0.25, 0.8985]], "relaxed_in": "r²SCAN", "starting_structure": "a measured one from the Crystallography Open Database"}, "ground_state": {"method": "r²SCAN", "program": "dft", "energy_above_hull_meV_per_atom": 0, "magnetic_order": "none"}, "notes_on_the_results": {"notes": ["Of the sites that DFT relaxed, the cheapest is Sr2.", "Relaxing moves the nearest atoms: 4 Si by 0.11 to 0.22 Å outwards; 2 Sr by 0.32 Å inwards.", "It has no moment. A state with 0.9 μB lies 0.03 eV lower in this cell. It was set aside, since it lies higher once each has its estimated correction for band filling. That estimate is rough for such a vacancy, so its moment is unsure. The crystal's gap in r²SCAN is 0.62 eV, and the vacancy leaves 2.0 holes in the valence band or near it. Electrons or holes crowd the band of so small a cell, and an estimate of that, 0.19 eV, has been taken off the energy. Even so, the vacancy's energy can lie 0.5 eV from a lone one's.", "A learned potential (PET-OMat) gave DFT its first guesses, and found no other low minimum by pushing the atoms around this vacancy. From the undistorted crystal, DFT reached the same energy. Also relaxed: Sr1, 0.02 eV higher (its largest move is Sr's 0.61 Å).", "The remaining notes are on the crystal's structure and ground state.", "At its size, the gap in r²SCAN is typically 20 to 40% too narrow, by our tests, and can be under half the real one."]}, "run_times": {"this_property": ["The learned potential PET-OMat, relaxations of a supercell with a vacancy (71 atoms, 2 defect positions): 70 s on 16 vCPUs (AMD EPYC).", "r²SCAN relaxation in a fixed cell, 7 runs (4 k-points): from 33 s (71 atoms, 4 steps) to 1.7 min (71 atoms, spin-polarised, 5 steps) on 16 vCPUs (AMD EPYC), summing to 6.3 min.", "r²SCAN single point, 12 runs (71 atoms): from 20 s (4 k-points) to 62 s (4 k-points, spin-polarised) on 16 vCPUs (AMD EPYC), summing to 8.8 min.", "r²SCAN single point (12 atoms, 24 k-points): 8 s on 4 vCPUs (AMD EPYC).", "r²SCAN single point (12 atoms, 96 k-points): 21 s on 4 vCPUs (AMD EPYC).", "Together these used 4.4 vCPU-hours.", "Its runs, timed or not, include those on the perfect crystal, but not any shared ones behind its element's energy."]}}